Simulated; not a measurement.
{"formula": "AgRhF6", "space_group": "P2_1/c", "property": "relaxed structure and formation energy", "method": {"name": "r²SCAN", "program": "dft", "known_error": "On oxides and halides in our tests, it missed measured formation enthalpies by 0.07 eV per atom and volumes by 1% on average. Its competing phases and elements may have used any of our builds. Put on one zero, their energies agreed within 0.13 meV per atom in nine of ten, but about one magnetic run in fifty ended in another state."}, "notes": ["In our tests the cohesive energies of 22 transition metals missed by 0.4 eV per atom on average, and a compound carries its elements' errors in proportion.", "A label such as F1 counts that element's sites, in the structure's order.", "The formation energy is relative to fcc Ag, fcc Rh and F₂ molecules.", "The calculation leaves out spin–orbit coupling, which is strong on Rh, and can change or remove the moments, and with them the order and any gap.", "r²SCAN can choose the wrong magnetic order, or give one to a crystal that really has none."], "caution": "Some of these results are doubtful; see the notes after them.", "structure": {"cell": {"a": 4.96, "b": 5.581, "c": 9.525, "beta": 122.36}, "sites": [["Ag", "2a", 0, 0, 0], ["Rh", "2d", 0.5, 0, 0.5], ["F", "4e", 0.1107, 0.1604, 0.4298], ["F", "4e", 0.274, 0.6981, 0.4236], ["F", "4e", 0.4373, 0.0515, 0.2895]], "relaxed_in": "r²SCAN", "before_relaxation": {"source": "a calculated one from the Alexandria database", "space_group": "P2_1/c", "cell": {"a": 5.331, "b": 5.762, "c": 9.49, "beta": 123.31}, "sites": [["Ag", "2a", 0, 0, 0], ["Rh", "2d", 0.5, 0, 0.5], ["F", "4e", 0.131, 0.1593, 0.4311], ["F", "4e", 0.2892, 0.707, 0.4329], ["F", "4e", 0.417, 0.0389, 0.2763]]}}, "values": {"formation_energy_eV_per_atom": -1.582, "energy_above_hull_meV_per_atom": 7, "cohesive_energy_eV_per_atom": 3.28, "band_gap_eV": 0.14, "gap_is_direct": false, "least_direct_gap_eV": 0.24, "density_g_per_cm3": 4.84, "volume_Å3_per_atom": 13.92, "magnetic_order": "ferromagnetic", "kind_of_order_is_decided_in_this_method": true, "net_moment_μB_per_formula_unit": 2.0, "dimensions_of_bonding": 3, "is_polar": false, "nearest_neighbours_Å": {"Rh–F": 1.88, "Ag–F": 2.16}, "neighbours": {"Ag": "6 F (2 at 2.16, 2 at 2.18 and 2 at 2.45 Å) [AgF₆ octahedron, uneven bonds, angles 84 to 96°]", "Rh": "6 F (2 at 1.88, 2 at 1.90 and 2 at 1.94 Å) [RhF₆ octahedron]", "F1": "1 Rh at 1.90 Å and 1 Ag at 2.18 Å (Rh–F–Ag 133°)", "F2": "1 Rh at 1.94 Å and 1 Ag at 2.16 Å (Rh–F–Ag 131°)", "F3": "1 Rh at 1.88 Å and 1 Ag at 2.45 Å (Rh–F–Ag 136°)"}, "shortest_distances_of_other_pairs_Å": {"Ag–Rh": 3.73}, "lowest_mixture_of_other_formulas": [{"formula": "AgRhF7", "space_group": "Pnma", "share_of_atoms": 0.562, "formation_energy_eV_per_atom": -1.49, "structure_is_by_analogy": true}, {"formula": "RhF3", "space_group": "R-3c", "share_of_atoms": 0.25, "formation_energy_eV_per_atom": -1.811, "structure_is_from": "the Materials Project"}, {"formula": "AgF2", "space_group": "Pbca", "share_of_atoms": 0.188, "formation_energy_eV_per_atom": -1.328, "structure_is_from": "the Materials Project"}], "energy_above_that_mixture_meV_per_atom": -42}, "notes_on_the_results": {"notes": ["DFT reaches this structure both by itself and after a learned potential has taken the relaxation's first steps. No distortion of lower symmetry was looked for, except any that an order of spins or orbitals brings, so the crystal may be unstable against one.", "The hull is built from a list of measured and predicted phases of these elements, in the same method. Most of those were relaxed by a learned potential and then loosely by DFT, which in a few left the potential's cell as it was. Where a further search of such a phase's structure and magnetic order ended lower and lowers the hull, that result counts.", "Through its 6 F, Ag shares corners with 6 Rh. Through its 6 F, Rh shares corners with 6 Ag.", "The crystal lies 7 meV per atom above another structure of this formula, one from Alexandria in space group P-1. That structure has a formation energy of −1.589 eV per atom and 13.5 Å³ per atom, and is listed with 8 atoms in its primitive cell. On its own mesh of k-points, that structure's gap is 0.2 eV in r²SCAN (a full calculation may find another magnetic order, and a gap that differs by about 1 eV).", "The band gap is indirect, from Γ to a point near k = (0.11, 0.43, −0.57). Both edges of the gap belong to the minority spin. The least direct gap within one spin lies at Γ. Here k is in the reciprocal axes of the conventional cell.", "Without a U, the gap in r²SCAN of a compound with moments on an open d shell can be several times too narrow."]}, "run_times": {"relaxation_and_ground_state": ["The learned potential PET-MAD, first guess at the structure, which DFT may not use (16 atoms): 11 s on 4 vCPUs (AMD EPYC).", "r²SCAN single point, 3 runs (16 atoms): from 12 s (90 k-points, light settings) to 21 s (36 k-points, spin-polarised) on 4 vCPUs (AMD EPYC), summing to 54 s.", "r²SCAN single point, 38 runs (spin-polarised): from 8 s (16 atoms, 96 k-points, light settings) to 61 s (32 atoms, 100 k-points) on 16 vCPUs (AMD EPYC), summing to 12 min.", "r²SCAN relaxation, 6 runs (spin-polarised): from 8 s (16 atoms, 40 k-points, 2 steps) to 2.5 min (32 atoms, 36 k-points, 15 steps) on 16 vCPUs (AMD EPYC), summing to 6.0 min.", "r²SCAN single point with band energies, 3 runs (16 atoms, 200 k-points, spin-polarised): from 16 s (bands at 15 k-points) to 28 s (bands at 182 k-points) on 16 vCPUs (AMD EPYC), summing to 62 s.", "Together these used 5.2 vCPU-hours."]}}